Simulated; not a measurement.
{"fragment": "ZnCl", "formula": "ZnCl", "face": "Rh(111)", "about": "Part of a network of reactions for the thermal atomic layer deposition of Rh on itself. The slab was cut from the crystal at rev-vdW-DF2's lattice (a = 3.811 Å), and is 6.6 Å thick, with its lowest 50% of atoms held. In rev-vdW-DF2's tests of this slab with Cl, CO and an adatom, a finer k-mesh than the energies' moved an energy of adsorption by up to 0.01 eV (0.6%), a wider cell (where the site was the same) by 0.04 eV (2.1%), and more held layers by 0.06 eV (3.0%), where the percentages are of those energies' mean size. The clean slab has no moment in rev-vdW-DF2, but r²SCAN+rVV10 has a magnetic state that is 3 meV an atom lower, which isn't used.", "method": "Plane-wave PAW DFT. rev-vdW-DF2 made the structures and vibrations, from starts that learned potentials proposed, and r²SCAN+rVV10, optB88-vdW and RPBE are single points on those structures. optB88-vdW is close kin to rev-vdW-DF2, so their agreement shows little, and RPBE has no dispersion, so it binds large fragments too weakly. A star marks what is adsorbed. Each fragment is alone in its cell on a clean face, where a film that grows is crowded and rough. Energies are electronic, with no zero-point energy unless they say so. The slab is Rh64, with its lowest 32 atoms held, in a cell of 1.01 nm² by 25 Å, with a dipole correction. Its k-mesh is 2×2 shifted for structures and 3×3 shifted for energies, which are extrapolated from a Gaussian smearing of 0.2 eV. Each energy had a search for lower electronic states. rev-vdW-DF2's also tested for a magnet, and the other methods have spin only where it found one. Free molecules and solids were relaxed in rev-vdW-DF2 too, in cells and meshes of their own, and each method has one cutoff for them and the slab. Atoms count as bonded within 1.22 times the sum of their covalent radii plus 0.1 Å, and hollows of different stacking aren't told apart. Wavenumbers are with the slab held still, so by the reduced mass the stretch of a bond to one of its atoms is too low, by up to about half where that atom is much the lighter.", "search": "The learned potential PET-MAD relaxed 40 starts, which were made by docking it at random sites. It then tried 16 changes to the lowest. Another learned potential relaxed 48 more starts. DFT relaxed 5 of the proposed structures.", "known_errors": ["Against 9 binding energies of H, O and small molecules on Ru, Rh and Ir, derived from measurements, the mean absolute error was 0.33 eV (29% of the mean size) in rev-vdW-DF2, 0.49 (43%) in r²SCAN+rVV10, 0.33 (29%) in optB88-vdW and 0.29 (25%) in RPBE. In rev-vdW-DF2, all of them were too strong. RPBE's error is mostly that of NH₃ and two alkanes, which it binds too weakly or not at all. In rev-vdW-DF2, 7 differences between them of over 0.2 eV (0.61 on average) were 25% off, and 100% had the right sign. So rev-vdW-DF2 missed our pass mark (0.2 eV and 25%, with differences under 50% off and 85% right in sign). Trends between faces are barely tested. No measured case had a halogen, a precursor or a large ligand, or was on Mo or a compound.", "In all 26 whole reactions that were checked against tabulated enthalpies (of metal halides, carbonyls and RuO₄), all four methods put the way from the gaseous precursor to the film too far uphill, by a mean 1.6 to 1.9 eV a molecule (47% to 57% of the mean size). Their spread doesn't show this error, and how it's shared among the steps is unknown.", "A random 75 early fragments were searched again, about three times as hard and from another seed. In rev-vdW-DF2 that found a state over 0.1 eV lower (3% of a mean formation energy) in 6 of them, by at most 0.8 eV. The larger ones among them had had about 50 to 65 starts on PET-MAD, where later ones have 112."], "first_starts_that_became_something_else_on_PET-MAD": {"Zn* + Cl*": 6}, "formation_energy_eV": {"reaction": "Zn(solid) + HCl(g) → ZnCl* + 0.5 H2(g)", "rev-vdW-DF2": -1.68, "r²SCAN+rVV10": -1.76, "optB88-vdW": -1.75, "RPBE": -1.52, "range": "0.24 eV, 14% of their mean size (0.08 eV without RPBE)", "signs": "agree"}, "in_rev-vdW-DF2": {"bonded": "Zn to 3 Rh", "bonds_to_the_slab_Å": {"Zn1–Rh(s)": [2.6, 2.6, 2.6]}, "own_bonds_Å": {"Zn1–Cl2": 2.12}, "bader_charge_e": 0.11, "bader_charges_e": {"Zn1": 0.64, "Cl2": -0.53}, "work_function_eV": {"clean": 5.43, "with_it": 6.25}, "d_band_centre_of_the_bonded_atoms_when_clean_eV": -1.77, "largest_move_of_a_slab_atom_Å": 0.03, "wavenumbers_cm-1": "33 33 61 62 136 405", "poses_and_their_eV_above_it_on_the_structures_mesh": [["Zn to 3 Rh", 0.0], ["Zn to 3 Rh; Cl to 1 Rh", 0.11]], "structure_Å": "Zn1 0.00 0.00 2.07; Cl2 0.00 0.00 4.19; Rh(s) -1.37 0.79 0.01; Rh(s) 0.00 -1.58 0.01; Rh(s) 1.37 0.79 0.01"}, "run_times": ["a search for a fragment's poses with the learned potential PET-MAD (66 atoms): 81 s on 16 vCPUs (AMD EPYC).", "relaxations with a learned potential, and not DFT (66 atoms): 5 s on one shared H100.", "rev-vdW-DF2 relaxation of a slab, 6 runs (64 to 66 atoms): 27 to 140 s each on 16 vCPUs (AMD EPYC, Intel Xeon).", "rev-vdW-DF2 single point on a slab, with a search for lower electronic states, 3 runs (64 to 66 atoms): 18 to 255 s each on 16 vCPUs (AMD EPYC, Intel Xeon).", "r²SCAN+rVV10 single point on a slab, with a search for lower electronic states, 2 runs (64 to 66 atoms): 101 to 438 s each on 16 vCPUs (AMD EPYC, Intel Xeon).", "optB88-vdW single point on a slab, with a search for lower electronic states, 2 runs (64 to 66 atoms): 40 to 47 s each on 16 vCPUs (AMD EPYC).", "RPBE single point on a slab, with a search for lower electronic states, 2 runs (64 to 66 atoms): 29 to 39 s each on 16 vCPUs (AMD EPYC).", "rev-vdW-DF2 force constants of an adsorbate by finite differences in the DFT code (66 atoms): 175 s on 16 vCPUs (AMD EPYC)."]}